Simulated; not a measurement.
{"formula": "LiNbO3", "space_group": "R3c", "property": "a dopant's or impurity's charge states, levels and formation energy", "of": {"defect": "F on O's site"}, "series": ["Guests on O's site in LiNbO3 (R3c)", "F on O's site in different crystals"], "results": {"r²SCAN": {"method": {"name": "r²SCAN supercell at one k-point, searched from several starting structures in PBEsol, corrected for its size, and set against HSE06's band edges, with the energies of the states that are stable or nearly so from a larger supercell of 190 atoms", "program": "VASP 6.6.1 for the supercells and the alignment of the band edges, and our DFT code for the host's permittivities, gap in HSE06 and competing phases, with our own scripts for the search, the relaxations and the size correction", "known_error": "As it's run here, 16 levels of single donors were 0.12 eV from measured ones on average, or 39% of their mean depth. It gave no value for 4 more, which may be the harder ones. The tests of the method as it's run here weren't blind: the calculation, and our rules for which values count, were refined after results on those cases had been seen, though nothing was fitted to them. With earlier builds and no larger supercell, a blind test missed our pass mark on 20 donors, whose depths were 0.15 eV from measured ones on average (75% of the mean depth). Formation energies were checked only for 8 interstitial 3d metals in Si, and were 0.43 eV (16%) from measured ones on average, and mostly too low.", "formation_energies": "They are VASP's, all lowered by 0.09 eV, which is our DFT code's difference from it on single points at a charge of +1, each with its own elements. That is because VASP's PAW files here are lighter."}, "values": {"host_band_gap_in_HSE06_eV": 5.03, "stable_charges": [1, 0], "further_charges_may_be_stable": true, "transition_levels": [{"charges": "+1/0", "rests_on": "the carrier's orbital in the distorted cell without it, which avoids self-interaction", "above_valence_band_eV": 4.33, "below_conduction_band_eV": 0.7, "kind": "electron localised at the defect"}], "formation_energy_with_fermi_level_at_valence_band_top_eV": {"+1": -3.57, "0": 0.76}, "formation_energy_with_fermi_level_in_mid_gap_eV": -1.05, "growth_for_these_energies": {"favours_the_defect": "most", "chemical_potentials_from_elements_at_0_K_eV": {"F": -4.34, "O": -3.56}, "in_equilibrium_with": ["solid LiNbO₂ from the Materials Project", "solid LiNb₃O₈ from the Materials Project", "solid LiF from the Materials Project"]}, "unpaired_electrons": {"+1": 0, "0": 1}, "capture_of_a_carrier": {"charge_before": 0, "captures": "hole", "zero_phonon_line_eV": 4.33, "relaxation_energy_eV": 0.79, "mean_phonon_energy_meV": 81, "huang_rhys_factor": 9.8, "classical_barrier_to_nonradiative_capture_eV": 3.95, "emission_peak_if_radiative_eV": 3.54, "emission_width_at_300_K_eV": 0.62}}, "bader_charges": {"method": "Bader's partition of r²SCAN's density in our DFT code, on VASP's structures and spins, in units of e. They are usually much smaller than formal charges.", "by_the_cell's_charge": {"+1": {"guest": -0.81, "atom_that_it_replaces": -1.26, "nearest_neighbours": [{"element": "Li", "count": 2, "mean_charge": 0.91, "in_the_perfect_crystal": 0.91}, {"element": "Nb", "count": 2, "mean_charge": 2.87, "in_the_perfect_crystal": 2.87}]}}}, "second_code": {"method": "Our DFT code repeated the stable states in r²SCAN as single points on VASP's structures and spins, with its own PAW files and its own energies of the elements. It then searched each for a lower electronic state, with the spin free and the atoms held. The structures, the band edges, any change in a larger supercell and any hydrogen-like estimate are taken from the first calculation, so those aren't checked. For a localised carrier only the closed shell at its structure was repeated, since its energy is taken from that.", "levels_above_valence_band": {"(+1/0)": {"VASP_eV": 4.33, "dft_eV": 4.42, "difference_as_percent_of_the_gap": 1.9}}, "formation_energy_from_the_elements_in_mid_gap": {"VASP_eV": -1.74, "dft_eV": -1.83, "difference_as_percent": -5.3}, "search_by_charge": {"+1": "It found no state more than 0.05 eV lower."}}}, "HSE06": {"method": {"name": "HSE06 supercell at one k-point, with the atoms relaxed from where r²SCAN left them after a search in PBEsol, and corrected for its size, with r²SCAN's changes of energy in a larger supercell of 190 atoms", "program": "Our DFT code, after the semilocal runs in VASP 6.6.1, with our own scripts for the search, the relaxations and the size correction", "known_error": "As it's run here, 19 levels of single donors were 0.10 eV from measured ones on average, or 32% of their mean depth. It gave no value for 1 more, which may be the harder ones. The tests of the method as it's run here weren't blind: the calculation, and our rules for which values count, were refined after results on those cases had been seen, though nothing was fitted to them. With an earlier build of VASP, no larger supercell and the atoms held, a blind test missed our pass mark on 20 donors, whose depths were 0.13 eV from measured ones on average (59% of the mean depth)."}, "values": {"host_band_gap_eV": 5.13, "stable_charges": [1, 0], "further_charges_may_be_stable": true, "transition_levels": [{"charges": "+1/0", "above_valence_band_eV": 4.53, "below_conduction_band_eV": 0.6}], "capture_of_a_carrier": {"charge_before": 0, "captures": "hole", "zero_phonon_line_eV": 4.53, "relaxation_energy_eV": 0.95, "mean_phonon_energy_meV": 86, "huang_rhys_factor": 11.1, "classical_barrier_to_nonradiative_capture_eV": 3.38, "emission_peak_if_radiative_eV": 3.58, "emission_width_at_300_K_eV": 0.7}}}, "DD-RSH-CAM": {"method": {"name": "DD-RSH-CAM supercell at one k-point, with the atoms relaxed from where r²SCAN left them after a search in PBEsol, and corrected for its size, with r²SCAN's changes of energy in a larger supercell of 190 atoms", "program": "Our DFT code, after the semilocal runs in VASP 6.6.1, with our own scripts for the search, the relaxations and the size correction", "known_error": "As it's run here, 20 levels of single donors were 0.15 eV from measured ones on average, or 50% of their mean depth, and mostly too deep. The tests of the method as it's run here weren't blind: the calculation, and our rules for which values count, were refined after results on those cases had been seen, though nothing was fitted to them. With an earlier build of VASP, no larger supercell and the atoms held, a blind test missed our pass mark on 17 donors, whose depths were 0.19 eV from measured ones on average (79% of the mean depth)."}, "values": {"host_band_gap_eV": 6.19, "stable_charges": [1, 0], "further_charges_may_be_stable": true, "transition_levels": [{"charges": "+1/0", "above_valence_band_eV": 5.14, "below_conduction_band_eV": 1.06}], "capture_of_a_carrier": {"charge_before": 0, "captures": "hole", "zero_phonon_line_eV": 5.14, "relaxation_energy_eV": 1.13, "mean_phonon_energy_meV": 88, "huang_rhys_factor": 12.8, "classical_barrier_to_nonradiative_capture_eV": 3.55, "emission_peak_if_radiative_eV": 4.01, "emission_width_at_300_K_eV": 0.77}}}}, "agreement": "The functionals r²SCAN, HSE06 and DD-RSH-CAM agree that this defect can turn positive (a donor level), and that it is stable at a charge of +1 and 0. A level counts here however deep it is, and needn't dope the crystal. Further charges may be stable in each. The one level that can be compared is (+1/0): r²SCAN, HSE06 and DD-RSH-CAM put it 86%, 88% and 83% of the way up their gaps, and differ by 5% of the gap. These results aren't independent: the hybrids start from r²SCAN's structures and spins, or from each other's, and try no other charge, and r²SCAN takes HSE06's band edges.", "formation_energy_from_the_elements_in_mid_gap": {"about": "The guest comes from its element at 0 K, and any atom that it replaces returns to its own, so no compound limits their chemical potentials. The Fermi level is in the middle of HSE06's gap, and each method has its own lowest charge there. The elements have r²SCAN's structures and magnetic orders in each method, but for weak moments and moves worth under 0.05 eV, and any change that r²SCAN found in a larger supercell is added in each. Unless it's noted otherwise, the r²SCAN and rev-vdW-DF2 values are VASP's, shifted by our DFT code's difference from it on single points in r²SCAN. The HSE06 value comes from the same code and supercells as its levels, with no dispersion forces. The rev-vdW-DF2 value comes from single points in VASP on r²SCAN's structures and spins, at each charge within 0.5 eV of the lowest in r²SCAN. HSE06's and rev-vdW-DF2's formation energies haven't been checked against measurements.", "r²SCAN": {"program": "VASP, shifted towards our DFT code", "charge": 1, "energy_eV": -1.83}, "HSE06": {"program": "our DFT code", "charge": 1, "energy_eV": -1.86, "by_charge_with_fermi_level_at_valence_band_top_eV": {"+1": -4.42, "0": 0.1}}, "rev-vdW-DF2": {"program": "VASP, shifted towards our DFT code", "charge": 1, "energy_eV": -1.6}, "agreement": {"on_the_sign": "they agree", "spread_eV": 0.26, "spread_as_percent_of_the_mean_size": 15}}, "explaining_quantities": {"about": "These are for the first supercell, and the charges that came out stable, except those whose energy is only an estimate. Each functional relaxes from the last one's structure, and stops once it's predicted to gain under 8 meV more (16 in r²SCAN, after its first step), so distances may be a few hundredths of an Å off its own minimum, or still the last one's. One k-point can split bonds that should be equal, by as much as 6% for a soft centre in a narrow gap, and so a splitting of that size doesn't show a real distortion. A guest's move off its site may be false too. Orbitals are Kohn–Sham ones at the supercell's one k-point, which misses the band edges, and count from that functional's own valence-band top with no correction for the cell's charge, so they aren't transition levels. The nearest atoms needn't all be bonded.", "host_band_edges_on_r²SCAN's_structure_with_the_mean_potentials_aligned": {"r²SCAN": {"valence_band_top_eV": 0.0, "conduction_band_bottom_eV": 3.94}, "HSE06": {"valence_band_top_eV": -0.71, "conduction_band_bottom_eV": 4.32}}, "host_static_permittivity_in_r²SCAN_principal_values": [24.3, 39.6, 39.6], "r²SCAN": {"moments_and_shares": "within VASP's atomic spheres", "nearest_atoms_of_the_replaced_atom_Å": {"Nb": [1.9, 2.14], "Li": [2.03, 2.23]}, "by_charge": {"+1": {"no_atom_moved_in_this_functional": true, "nearest_atoms_Å": {"Li": [2.04, 2.32], "Nb": [2.15, 2.26]}, "guest_off_its_site_Å": 0.07, "largest_move_of_a_host_atom_Å": 0.26, "the_cell's_moment_μB": 0, "highest_filled_orbital": {"eV": -0.07, "percent_on_the_guest": 0}, "lowest_empty_orbital": {"eV": 3.71, "percent_on_the_guest": 1}}, "0": {"nearest_atoms_Å": {"Li": [1.97, 2.38], "Nb": [2.15, 2.25]}, "guest_off_its_site_Å": 0.13, "largest_move_of_a_host_atom_Å": 0.21, "percent_of_the_trapped_carrier_on_the_guest": 1}}}, "HSE06": {"moments_and_shares": "Hirshfeld's and Voronoi's, in our DFT code", "nearest_atoms_of_the_replaced_atom_Å": {"Nb": [1.86, 2.14], "Li": [2.06, 2.25]}, "by_charge": {"+1": {"nearest_atoms_Å": {"Li": [2.08, 2.34], "Nb": [2.12, 2.27]}, "guest_off_its_site_Å": 0.07, "largest_move_of_a_host_atom_Å": 0.27, "the_cell's_moment_μB": 0, "highest_filled_orbital": {"eV": -0.06, "percent_on_the_guest": 0}, "lowest_empty_orbital": {"eV": 5.02, "percent_on_the_guest": 1}}, "0": {"nearest_atoms_Å": {"Li": [2.0, 2.4], "Nb": [2.13, 2.22]}, "guest_off_its_site_Å": 0.15, "largest_move_of_a_host_atom_Å": 0.2, "the_cell's_moment_μB": 1, "moment_on_the_guest_μB": 0.02, "highest_filled_orbital": {"eV": 3.77, "percent_on_the_guest": 4}, "lowest_empty_orbital": {"eV": 5.12, "percent_on_the_guest": 0}}}}, "DD-RSH-CAM": {"moments_and_shares": "Hirshfeld's and Voronoi's, in our DFT code", "nearest_atoms_of_the_replaced_atom_Å": {"Nb": [1.85, 2.13], "Li": [2.08, 2.25]}, "by_charge": {"+1": {"nearest_atoms_Å": {"Li": [2.1, 2.34], "Nb": [2.11, 2.26]}, "guest_off_its_site_Å": 0.06, "largest_move_of_a_host_atom_Å": 0.26, "the_cell's_moment_μB": 0, "highest_filled_orbital": {"eV": -0.05, "percent_on_the_guest": 0}, "lowest_empty_orbital": {"eV": 6.09, "percent_on_the_guest": 1}}, "0": {"nearest_atoms_Å": {"Li": [2.01, 2.42], "Nb": [2.12, 2.21]}, "guest_off_its_site_Å": 0.16, "largest_move_of_a_host_atom_Å": 0.19, "the_cell's_moment_μB": 1, "moment_on_the_guest_μB": 0.03, "highest_filled_orbital": {"eV": 3.79, "percent_on_the_guest": 4}, "lowest_empty_orbital": {"eV": 6.24, "percent_on_the_guest": 0}}}}}, "structure": {"host": {"relaxed_in": "r²SCAN", "relaxed_by": "our DFT code", "cell": {"a": 5.138, "c": 13.884}, "sites": [["Li", "6a", 0, 0, 0], ["Nb", "6a", 0, 0, 0.2181], ["O", "18b", 0.0448, 0.3435, 0.2812]], "starting_structure": "a measured one from the Crystallography Open Database"}, "defect_in_r²SCAN": {"supercell_vectors_Å": [[-5.138, -8.899, 0.0], [-10.275, 0.0, 0.0], [-5.138, -2.966, -9.256]], "the_16_nearest_atoms_from_the_guest_by_charge_Å": {"+1": [["Li", -1.88, -0.03, 0.79], ["Nb", 0.83, -1.7, -1.02], ["Nb", 0.78, 1.52, 1.48], ["Li", 0.75, 1.49, -1.61], ["O", -0.15, 2.73, 0.03], ["O", 2.27, 1.57, -0.01], ["O", -0.91, 1.27, 2.3], ["O", 1.61, -0.19, -2.28], ["O", -0.83, -1.38, -2.29], ["O", -0.25, -2.84, 0.0], ["O", 1.73, 0.1, 2.3], ["O", 2.4, -1.66, 0.03], ["O", -1.15, -1.44, 2.32], ["O", -1.14, 1.51, -2.29], ["O", -2.73, -1.68, 0.02], ["O", -2.83, 1.58, 0.01]], "0": [["Li", -1.83, -0.05, 0.75], ["Nb", 0.91, -1.64, -1.05], ["Nb", 0.84, 1.52, 1.42], ["Li", 0.84, 1.46, -1.68], ["O", -0.1, 2.72, -0.02], ["O", -0.85, 1.26, 2.26], ["O", 2.32, 1.54, -0.07], ["O", -0.77, -1.41, -2.35], ["O", -0.25, -2.86, -0.02], ["O", 1.79, 0.08, 2.25], ["O", 1.7, -0.22, -2.38], ["O", -1.1, -1.47, 2.3], ["O", -1.06, 1.49, -2.33], ["O", 2.49, -1.66, -0.01], ["O", -2.77, 1.56, -0.04], ["O", -2.69, -1.7, -0.02]]}}}, "notes": {"on all the methods": ["Charges from +1 to −1 were calculated, in a supercell of 80 atoms whose images lie 10.3 Å apart. There, at one mean-value k-point, away from Γ, VASP relaxed 22 defect structures with PBEsol, and then, with r²SCAN, the best at each charge that the defect held. A relaxation stops, often at its first step in the second functional, once it is predicted to gain under 4 meV more in the first or 8 meV in the second (16 after its first step), and that gain is counted. One that runs out of steps may have up to 50 meV left. The size correction (after Kumagai and Oba) uses a static permittivity of 24 to 40 by axis. Of the structures in PBEsol, 8 began from random distortions, at charges of +1 and 0. Where PBEsol left other forms near the best there, the lowest few were relaxed in r²SCAN too. That stage found no clearly lower state that is counted.", "At a charge of −1 the extra electrons spread widely from each of the search's usual starting structures that settled in PBEsol, whose conduction band lies too low. So four distorted starting structures were relaxed again at a k-point where that band lies 0.19 eV higher. None gave a settled structure with those electrons localised in the gap. A DX centre isn't ruled out.", "Only the nearest neighbours are listed, so longer bonds may be left out.", "Every value leaves out spin–orbit coupling, which in r²SCAN narrows the host's gap by 0.04 eV (1%).", "The host was relaxed with its symmetry kept. On a coarser k-mesh that both codes took, VASP's gap with the supercell's PAW files differs from our DFT code's in HSE06 by −0.108 eV (−2.2%), and in DD-RSH-CAM by −0.125 eV (−2.1%). The conduction-band bottom is set by our DFT code's gap, so depths below it from VASP's cells would change by as much against VASP's own.", "DD-RSH-CAM's share of exact exchange comes from the electronic permittivity in r²SCAN, and wasn't made self-consistent. Fitted to the screening in the random-phase approximation on r²SCAN's bands, its inverse range is 1.40 Å⁻¹.", "The search can still miss a lower structure. In 91 settled defects of a random sample, twelve further random starting structures at each charge that they held lowered the least energy at some Fermi level by over 0.1 eV in 11, in r²SCAN's first supercell. The median of those falls was 0.4 eV (17% of the gap), and the largest 1.9 eV. Counting unstable charges too, 27 of 424 states fell by over 0.1 eV. This record's values include no such further random structures.", "To scale any error here, 0.1 eV is 2% of this crystal's gap in HSE06. The tests and other runs of ours that the methods' notes cite mostly used earlier builds of the programs."], "on r²SCAN": ["Aligned by the mean electrostatic potential, HSE06's valence-band top lies 0.71 eV below r²SCAN's, and its conduction-band bottom 0.38 eV above r²SCAN's, whose gap is 3.94 eV with the supercell's settings. Unless it is said below, a deep level stays put while those edges move, so its depth changes by that edge's shift.", "With r²SCAN, VASP also relaxed the states that are stable or nearly so in a larger supercell, of 190 atoms whose images lie 13.7 Å apart, and corrected them likewise. That changed their energies by −0.01 eV at +1, +0.06 eV at 0 and −0.01 eV at 0 with the electron trapped. The results include those changes, while the structures are the first cell's. Any other charge takes the change of the nearest one that was repeated without a trapped carrier. Counting from the valence-band top, the first cell alone gave (+1/0) at 4.33 eV.", "At the level (+1/0) the electron is localised on a single Nb (one with 1 F and 5 O neighbours). Its energy is taken from the orbital that it fills, in the distorted cell with that orbital empty, since r²SCAN would spread it out, and moves with the conduction-band bottom from r²SCAN to HSE06. It isn't known whether the defect can turn negative, since no starting structure put a second electron into the first one's distortion.", "At a charge of +1, it has 2 Li at 2.04 to 2.32 Å and 2 Nb at 2.15 to 2.26 Å, where O had 2 Nb at 1.88 to 2.14 Å and 2 Li at 2.05 to 2.24 Å. At a charge of 0 the defect has the localised electron. 53% of its orbital is on one Nb, with 14% on another Nb nearby. The first Nb's 5 bonds to O, of 1.88 to 2.11 Å, change by between −0.02 and +0.09 Å, and its bond to F, of 2.15 Å, hardly changes.", "At a charge of 0 the defect can capture a hole from the valence-band top, which frees 4.33 eV. The atoms then move, by 1.6 amu^½ Å in mass-weighted distance, and give 0.79 eV to phonons, so the emission peaks at 3.54 eV. That relaxation includes its change of +0.15 eV from the first supercell to the larger one in r²SCAN. Of the first supercell's 0.64 eV, 0.32 eV is the correction for the cell's size, mostly for the ions' polarisation beyond it. The motion and its forces are only those within the cell. By the forces that set off that motion, the phonons' mean energy is 81 meV, and so the Huang–Rhys factor is 9.8. That makes the band 0.59 eV wide at half its height in the cold, and 0.62 eV at 300 K. The two states' parabolas cross 3.9 eV up, which is the classical barrier to capture without light. Any error in HSE06's gap passes into these energies. Stiff modes rule the phonons' mean energy, so the Huang–Rhys factor is a lower bound. The hole is taken from its band's edge, though by this method it first traps itself in this crystal, by 0.74 eV, which would lower the zero-phonon line by as much. In our tests of an earlier version of this method in GaN, emission peaks were 0.15 to 0.9 eV too low, or 4 to 26% of its gap.", "By this method an electron also traps itself in the perfect crystal, by 0.37 eV, so no more than the rest of its depth binds it to the defect.", "F₂ and O₂ are taken as no richer than at 1000 K and 1 bar, and all else is at 0 K. With the Fermi level less than 3.57 eV above the valence-band top its energy is below zero, so it would form until it had pushed the Fermi level back.", "In such a compound of Nb, HSE06's gap may be too wide as well as too narrow, and the levels' depths err with it. The edges' error also passes into the formation energies of charged states, and of those with a shallow or localised carrier.", "The chemical potentials rest on energies at 0 K in r²SCAN, by our DFT code, of the elements, the host and any competing phases, each relaxed within its symmetry and searched for lower magnetic states in small cells. Those phases were picked from lists of known and predicted crystals by earlier calculations and learned potentials' estimates, so one may have been missed. Unmeasured cells that seem to be only the host with a little of the guest weren't counted."], "on HSE06": ["Our DFT code then relaxed the perfect cell and three of the defect's structures in HSE06, on the same lattice. The perfect cell's atoms moved by up to 0.06 Å, which gained 0.96 eV, and the defect's structures were given the same moves beforehand. The valence-band top and the gap of 5.13 eV are HSE06's by our DFT code for the crystal's own cell, whose atoms were relaxed likewise, but on a k-mesh and with its symmetry kept. That widened the gap by 0.10 eV.", "At each structure's end our DFT code searched for a lower electronic state, with the net spin free. The atoms were held in that search, so it can miss a state that is lower only once they have moved. For the states that count it found none more than 0.03 eV lower.", "With r²SCAN, VASP also relaxed the states that are stable or nearly so in a larger supercell, of 190 atoms whose images lie 13.7 Å apart, and corrected them likewise. That changed their energies by −0.01 eV at +1 and −0.01 eV at 0. HSE06 wasn't run in that cell, and its energies at those charges are given the same changes. Any other charge takes the change of the nearest one that was repeated without a trapped carrier. Where its own electron is spread and not trapped, that state takes the change of the one without it.", "As the Fermi level rises through the gap, the defect's charge goes from +1 to 0. (+1/0) lies 4.53 eV above the valence-band top and 0.60 eV below the conduction-band bottom. No negative state was found to be stable in the gap (but no starting structure put a second electron into the first one's distortion).", "Counting from the valence-band top, the study from r²SCAN's energies, in HSE06's gap of 5.03 eV on r²SCAN's structure, has (+1/0) at 4.33 eV. That study's energy at a charge of 0 isn't plain r²SCAN's, whose self-interaction tends to spread a carrier. The trapped electron's energy is taken from its orbital, as calculated in the same structure without that carrier.", "At a charge of +1, it has 2 Li at 2.08 to 2.34 Å and 2 Nb at 2.12 to 2.27 Å, where O had 2 Nb at 1.84 to 2.14 Å and 2 Li at 2.09 to 2.26 Å. At a charge of 0, with one unpaired electron and 63% of the atoms' spin on one Nb, it has 2 Li at 2.00 to 2.40 Å and 2 Nb at 2.13 to 2.22 Å, where O had 2 Nb at 1.84 to 2.14 Å and 2 Li at 2.09 to 2.26 Å.", "The defect's own relaxation in HSE06 gained 0.02 eV at +1 and 0.04 eV at 0. With self-interaction taken out, the study in r²SCAN traps an electron 0.70 eV from the conduction-band bottom, at a charge of 0. Methods can differ by half an eV or more on such a carrier, even on one structure.", "At a charge of 0 the defect can capture a hole from the valence-band top, which frees 4.53 eV. The atoms then move, by 1.8 amu^½ Å in mass-weighted distance, and give 0.95 eV to phonons, so the emission peaks at 3.58 eV. Of that relaxation, 0.34 eV is the correction for the cell's size, mostly for the ions' polarisation beyond it. The motion and its forces are only those within the cell. By the forces that set off that motion, the phonons' mean energy is 86 meV, and so the Huang–Rhys factor is 11. That makes the band 0.67 eV wide at half its height in the cold, and 0.70 eV at 300 K. The two states' parabolas cross 3.4 eV up, which is the classical barrier to capture without light. Any error in HSE06's gap passes into these energies. Stiff modes rule the phonons' mean energy, so the Huang–Rhys factor is a lower bound. This hybrid's light, as it's calculated here, wasn't checked against measurement.", "In such a compound of Nb, HSE06's gap may be too wide as well as too narrow, and the levels' depths err with it."], "on DD-RSH-CAM": ["Our DFT code then relaxed the perfect cell and three of the defect's structures in DD-RSH-CAM, on the same lattice. The perfect cell's atoms moved by up to 0.08 Å, which gained 1.75 eV, and the defect's structures were given the same moves beforehand. The valence-band top and the gap of 6.19 eV are DD-RSH-CAM's by our DFT code for the crystal's own cell, whose atoms were relaxed likewise, but on a k-mesh and with its symmetry kept. That widened the gap by 0.16 eV. DD-RSH-CAM's share of exact exchange falls from 100% at short range to 20% at long range, which is the inverse of the crystal's electronic permittivity, and is half way between at 0.3 Å. Where a band edge is made of d levels whose shell isn't full, DD-RSH-CAM's gap can be far too wide: by 1 to 3 eV in the monoxides from MnO to NiO (Liu et al., 2020, J. Phys.: Condens. Matter 32, 015502). In our tests it is 0.7 eV too wide in TiO₂, whose shell is empty, and in LiCoO₂, whose cobalt has no moment, it is 6.5 eV where HSE06 gives 4.2.", "At each structure's end our DFT code searched for a lower electronic state, with the net spin free. The atoms were held in that search, so it can miss a state that is lower only once they have moved. For the states that count it found none more than 0.03 eV lower.", "With r²SCAN, VASP also relaxed the states that are stable or nearly so in a larger supercell, of 190 atoms whose images lie 13.7 Å apart, and corrected them likewise. That changed their energies by −0.01 eV at +1 and −0.01 eV at 0. DD-RSH-CAM wasn't run in that cell, and its energies at those charges are given the same changes. Any other charge takes the change of the nearest one that was repeated without a trapped carrier. Where its own electron is spread and not trapped, that state takes the change of the one without it.", "As the Fermi level rises through the gap, the defect's charge goes from +1 to 0. (+1/0) lies 5.14 eV above the valence-band top and 1.06 eV below the conduction-band bottom. No negative state was found to be stable in the gap (but no starting structure put a second electron into the first one's distortion).", "Counting from the valence-band top, the study from r²SCAN's energies, in HSE06's gap of 5.0 eV, has (+1/0) at 4.33 eV. That puts (+1/0) 0.70 eV below HSE06's conduction-band bottom. That study's energy at a charge of 0 isn't plain r²SCAN's, whose self-interaction tends to spread a carrier. The trapped electron's energy is taken from its orbital, as calculated in the same structure without that carrier.", "At a charge of +1, it has 2 Li at 2.10 to 2.34 Å and 2 Nb at 2.11 to 2.26 Å, where O had 2 Nb at 1.83 to 2.13 Å and 2 Li at 2.10 to 2.27 Å. At a charge of 0, with one unpaired electron and 72% of the atoms' spin on one Nb, it has 2 Li at 2.01 to 2.42 Å and 2 Nb at 2.12 to 2.21 Å, where O had 2 Nb at 1.83 to 2.13 Å and 2 Li at 2.10 to 2.27 Å.", "The defect's own relaxation in DD-RSH-CAM gained 0.04 eV at +1 and 0.10 eV at 0. With self-interaction taken out, the study in r²SCAN traps an electron 0.70 eV from the conduction-band bottom, at a charge of 0. Methods can differ by half an eV or more on such a carrier, even on one structure.", "At a charge of 0 the defect can capture a hole from the valence-band top, which frees 5.14 eV. The atoms then move, by 1.9 amu^½ Å in mass-weighted distance, and give 1.13 eV to phonons, so the emission peaks at 4.01 eV. Of that relaxation, 0.36 eV is the correction for the cell's size, mostly for the ions' polarisation beyond it. The motion and its forces are only those within the cell. By the forces that set off that motion, the phonons' mean energy is 88 meV, and so the Huang–Rhys factor is 13. That makes the band 0.74 eV wide at half its height in the cold, and 0.77 eV at 300 K. The two states' parabolas cross 3.5 eV up, which is the classical barrier to capture without light. Any error in DD-RSH-CAM's gap passes into these energies. Stiff modes rule the phonons' mean energy, so the Huang–Rhys factor is a lower bound. This hybrid's light, as it's calculated here, wasn't checked against measurement."]}, "run_times": ["HSE06 single point, with a search for lower states, in our DFT code, 2 runs (80 atoms): 108 to 359 s each on 8 vCPUs (AMD EPYC).", "HSE06 relaxation, with a search for lower states, in our DFT code, 4 runs (80 atoms): 281 to 2,808 s each on 8 vCPUs (AMD EPYC, Intel Xeon).", "HSE06 band edges of the host in our DFT code (10 atoms): 14 s on 16 vCPUs (AMD EPYC).", "HSE06 relaxation of the host's own cell in our DFT code (10 atoms): 31 s on 8 vCPUs (AMD EPYC).", "HSE06 band edges of the host in our DFT code (10 atoms): 104 s on 8 vCPUs (Intel Xeon).", "DD-RSH-CAM single point, with a search for lower states, in our DFT code, 2 runs (80 atoms): 293 to 384 s each on 8 vCPUs (AMD EPYC, Intel Xeon).", "DD-RSH-CAM relaxation, with a search for lower states, in our DFT code, 4 runs (80 atoms): 386 to 4,648 s each on 8 vCPUs (AMD EPYC, Intel Xeon).", "DD-RSH-CAM band edges of the host in our DFT code (10 atoms): 30 s on 16 vCPUs (AMD EPYC).", "DD-RSH-CAM relaxation of the host's own cell in our DFT code (10 atoms): 57 s on 8 vCPUs (AMD EPYC).", "DD-RSH-CAM band edges of the host in our DFT code (10 atoms): 84 s on 8 vCPUs (Intel Xeon).", "HSE06 single point of a reference in our DFT code, 2 runs (2 atoms): 5 to 10 s each on 8 vCPUs (AMD EPYC).", "r²SCAN single point, with a search for lower states, in our DFT code, 3 runs (80 atoms): 52 to 109 s each on 8 vCPUs (Intel Xeon).", "r²SCAN single point of a reference in our DFT code, 2 runs (2 atoms): 5 to 12 s each on 8 vCPUs (AMD EPYC)."]}